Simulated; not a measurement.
{"formula": "LiAc4AgO8", "space_group": "Cmmm", "property": "electric field gradients and quadrupole couplings", "method": {"name": "r²SCAN", "program": "dft", "known_error": "In our tests on 74 crystals, 83 quadrupole couplings of various elements lay typically 10% from the measured ones, and within 25% four times in five, though small ones can be far off."}, "notes": ["The gradients are for atoms at rest. Vzz is the tensor's principal value of largest size. A coupling is the size of eQVzz/h, for the isotope's tabulated quadrupole moment Q (Stone, IAEA, INDC(NDS)-0833, 2021). A site's number counts its element's sites in the structure's order.", "We haven't compared a gradient at Ac1 and Ac2 with measurement, so the known error doesn't cover it.", "The values leave out spin–orbit coupling.", "The remaining notes are on the crystal's structure and ground state.", "In our tests on oxides and fluorides of Cu or Ag that is beyond divalent, the gap in r²SCAN was typically 45 to 65% narrower than HSE06's, which may itself be too wide."], "structure": {"cell": {"a": 5.91, "b": 12.994, "c": 5.91}, "sites": [["Li", "2a", 0, 0, 0], ["Ag", "2c", 0.5, 0, 0.5], ["Ac", "4i", 0, 0.3524, 0], ["Ac", "4j", 0, 0.148, 0.5], ["O", "8m", 0.25, 0.25, 0.2494], ["O", "8o", 0.2564, 0, 0.2566]], "relaxed_in": "r²SCAN", "starting_structure": "a guess, made by putting other elements into another crystal's structure, and relaxing or resizing it with learned potentials"}, "values": {"sites": {"Li": {"Vzz_1e21_V_per_m2": 0.37, "asymmetry": 0.0, "Vzz_axis": "along b", "isotope": "7Li", "quadrupole_coupling_size_MHz": 0.36, "highest_NQR_line_MHz": 0.18}, "Ag": {"Vzz_1e21_V_per_m2": 3.03, "asymmetry": 0.01}, "Ac1": {"Vzz_1e21_V_per_m2": 4.07, "asymmetry": 0.33}, "Ac2": {"Vzz_1e21_V_per_m2": 3.86, "asymmetry": 0.24}, "O1": {"Vzz_1e21_V_per_m2": 0.83, "asymmetry": 0.01, "isotope": "17O", "quadrupole_coupling_size_MHz": 0.513, "highest_NQR_line_MHz": 0.154}, "O2": {"Vzz_1e21_V_per_m2": 14.2, "asymmetry": 0.15, "isotope": "17O", "quadrupole_coupling_size_MHz": 8.76, "highest_NQR_line_MHz": 2.62}}}, "ground_state": {"method": "r²SCAN", "program": "dft", "energy_above_hull_meV_per_atom": 0, "magnetic_order": "none"}, "run_times": {"this_property": ["r²SCAN single point with electric field gradients (14 atoms, 200 k-points): 25 s on 4 vCPUs (Intel Xeon)."]}}